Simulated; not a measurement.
{"step": "Si–H + H in a bond of the channel → bare Si + H₂, in a cell of charge −1", "site": "a dangling bond on Si, backed by three Si (a centre of the Pb family)", "place": "0.8 Å into the Si from interface 1, Si(001) under Si₂N₂O", "stack": "Si₂N₂O on Si(001)", "series": ["H that takes the H off one passivated site (at H119, a dangling bond on Si, backed by three Si (a centre of the Pb family)) in a stack of Si₂N₂O on Si(001), by that H", "the step X–H + H in a bond of the channel → bare X + H₂, in a cell of charge −1 (X is the site's own atom), at the dangling bonds in a stack of Si₂N₂O on Si(001)"], "model": "The clean cell has 244 atoms and is 11.5 × 11.5 Å in the plane. It repeats 18 Å of Si and 10 Å of amorphous Si₂N₂O, with no vacuum. In the plane the Si has r²SCAN's lattice constant (a = 5.444 Å). The film is one small, fully bonded network of about 2.9 g/cm³, which stands in for the glass. The channel's atoms with one, two and three bonds to O or N number 2, 6 and 1 at interface 1, and 2, 6 and 1 at interface 2. The cell is one of 48 networks that were annealed by switching bonds under a model of springs, with eight H atoms on chosen sorts of site. The learned potential PET-MAD relaxed the lowest, and r²SCAN chose among eight for a low energy, a clean gap, a small field in the channel and a usual density. The first choice broke bonds as it aged, and this is a later one. The cell was aged until 47 anneals and pushes with PET-MAD proposed nothing that r²SCAN put 0.01 eV lower. r²SCAN then relaxed its atoms and its period. A real interface has many local structures, and this is only one.", "method": "Plane-wave PAW DFT in our DFT code, with waves that fade out about a cutoff of 510 eV and end at 561, the one k-point (¼, ¼, ¼) and 0.01 eV of Gaussian smearing. A model of springs sketched routes for this step, with its possible partners and the sides from which they meet. A learned potential followed those, and proposed 4 routes. The meta-GGA r²SCAN took a single point at each one's top, and relaxed the ends of each, with all atoms free in a fixed lattice. It ran a climbing-image nudged elastic band of five inner images on 2 of them, and the one with about the lowest top is given, with a preference for the named bonds and for low ends. The screened hybrid HSE06 then relaxed that route's ends and band again. The values in the double range-separated hybrid HISS are single points on HSE06's structures. A charge's periodic images are removed by this study's own solution of Komsa and Pasquarello's model for layered dielectrics. A band edge is the bulk's in the same functional, lined up by the potential in its layer. Every functional's start, top and end were solved with a search for lower electronic states. This is one step at one site of one model, and another mechanism can be lower. The energies have no vibrations, tunnelling or temperature.", "known_errors": "Against 10 measured activation energies of H₂'s reaction with dangling bonds and of the H's loss, with zero-point terms, HSE06 was 0.35 eV off on average (16% of their size). That missed our marks, but beat predicting no change between like cases. The others' mean misses were: HISS 0.36 eV (17%), r²SCAN 0.39 eV (18%). At the Si and Ge of a channel, its barriers counted from H₂ in the gas were on average 0.33 eV too low (21%), and its energies to free an H atom 0.48 eV too high (18%). Some of the measured barriers count from H₂ dissolved in the oxide, which could move that first error by 0.1 eV (6%) either way. Those are all in Si, SiGe, SiC or SiO₂, and no other material's, passivant's or step's energy was checked. In 162 cases drawn at random, a wider search from another seed found a top over 0.1 eV lower in r²SCAN for 11, by up to 1.05 eV (65% of its barrier). In 124 cases, VASP's r²SCAN barrier on the same structures differed by 0.01 eV on average (0.9%). A site alone was relaxed once from the clean stack's structure, with no search for lower forms. ", "notes": ["In HSE06 and r²SCAN H246 starts on Si93 alone, and not midway in a bond."], "conventions": "The reaction energy is the end's less the start's. Each is this route's own local minimum, with the reactants or the products side by side, and their lowest form can lie well under it. Atoms keep their numbers in the clean stack, but for added ones and the site's own H, which follow those, and z runs across the layers. Each near atom is given in one periodic image, so a bond may cross the cell's edge. An IAO charge is an atom's charge in our DFT code's intrinsic atomic orbitals. This thin cell's gap is wider than the bulk's, so it can hold a carrier on atoms that it would leave in a thick layer.", "bonds_in_HSE06": {"broken": ["Si93–H246", "Si115–H245"], "formed": ["H245–H246"]}, "barrier_eV": {"HSE06": 1.09, "HISS": 1.25, "r²SCAN": 1.03}, "reverse_barrier_eV": {"HSE06": 0.33, "HISS": 0.43, "r²SCAN": 0.23}, "reaction_energy_eV": {"HSE06": 0.76, "HISS": 0.82, "r²SCAN": 0.8}, "eV over the neutral dangling bond alone, H₂ in the gas and an electron at the conduction edge of Si": {"start": {"HSE06": 0.12, "HISS": 0.06, "r²SCAN": 0.24}, "top": {"HSE06": 1.2, "HISS": 1.31, "r²SCAN": 1.27}, "end": {"HSE06": 0.88, "HISS": 0.88, "r²SCAN": 1.04}}, "agreement_of_the_functionals": {"spread_of_the_barrier": "0.22 eV, or 20% of HSE06's barrier", "all_give_the_reaction_energy_one_sign": true}, "paths": {"HSE06": {"distance_along_it_angstrom": [0.0, 0.75, 1.02, 1.54, 2.03, 2.55, 2.58], "uncorrected_energy_eV": [0.0, 0.27, 0.52, 1.07, 0.83, 0.74, 0.74], "lengths_angstrom": {"Si93–H246": [1.58, 1.57, 1.59, 1.85, 2.16, 2.28, 2.28], "Si100–H246": [2.69, 2.67, 2.63, 2.59, 2.71, 2.93, 2.92], "Si115–H245": [1.48, 1.49, 1.5, 1.67, 1.96, 2.18, 2.18], "H245–H246": [2.72, 2.01, 1.71, 1.06, 0.79, 0.77, 0.77]}}, "r²SCAN": {"distance_along_it_angstrom": [0.0, 0.34, 0.77, 1.15, 1.57, 2.06, 2.53], "uncorrected_energy_eV": [0.0, 0.04, 0.27, 0.65, 1.02, 0.84, 0.78], "lengths_angstrom": {"Si93–H246": [1.58, 1.57, 1.57, 1.6, 1.83, 2.13, 2.27], "Si100–H246": [2.68, 2.67, 2.65, 2.61, 2.58, 2.71, 2.91], "Si115–H245": [1.48, 1.48, 1.48, 1.52, 1.67, 1.95, 2.14], "H245–H246": [2.73, 2.46, 2.02, 1.58, 1.05, 0.8, 0.77]}}}, "hydrogen's_vibrations_in_r²SCAN": {"moving_atoms_with_all_others_held": ["H245", "H246"], "harmonic_modes_per_cm": {"start": [623, 680, 756, 771, 1618, 2189], "top": ["816i", 613, 863, 966, 1019, 1540], "end": [461, 544, 591, 661, 752, 3737]}, "zero_point_energy_to_add_eV": {"barrier": {"H": -0.101, "D": -0.072}, "reverse_barrier": {"H": -0.108, "D": -0.077}, "reaction_energy": {"H": 0.007, "D": 0.005}}}, "rates": {"about": "Estimates as (kT/h) exp(−barrier/kT), with any zero-point term above, and with no entropy or tunnelling. They are for atoms that already lie as at that end, so the supply of a reactant isn't in them. A barrier under 0.15 eV has none, nor has a path with no top between its ends, or an end that is held or that lies over a dip. The isotope ratio is from the harmonic partition functions of the modes above. An error of 0.1 eV is a factor of 18 at 125 °C, and of 6 at 400 °C.", "forward at 125 °C": {"log10_per_second": {"HSE06": 0.4, "HISS": -1.6, "r²SCAN": 1.2}, "spread_in_decades": 2.8, "rate_over_that_with_D_for_every_moving_H": 2.6}, "forward at 400 °C": {"log10_per_second": {"HSE06": 5.7, "HISS": 4.5, "r²SCAN": 6.2}, "spread_in_decades": 1.7, "rate_over_that_with_D_for_every_moving_H": 1.9}, "reverse at 125 °C": {"log10_per_second": {"HSE06": 10.1, "HISS": 8.8}, "spread_in_decades": 1.3, "rate_over_that_with_D_for_every_moving_H": 3.4}, "reverse at 400 °C": {"log10_per_second": {"HSE06": 11.5, "HISS": 10.7}, "spread_in_decades": 0.8, "rate_over_that_with_D_for_every_moving_H": 2.4}}, "electrons_in_HSE06": {"gap of Si, eV": 1.13, "start": {"iao_charges": {"H245": -0.1, "H246": -0.2, "Si115": 0.09, "Si93": 0.1, "Si100": -0.1}, "localised orbitals over the valence edge of Si": [{"eV": 0.4, "spin": "both", "filling": 1.0, "largest_shares": {"Si85": 0.21, "H246": 0.12, "Si93": 0.07, "Si90": 0.06}}]}, "top": {"iao_charges": {"H245": 0.02, "H246": -0.16, "Si115": -0.13, "Si93": 0.06, "Si100": -0.09}, "localised orbitals over the valence edge of Si": [{"eV": 0.59, "spin": "both", "filling": 1.0, "largest_shares": {"Si115": 0.14, "H246": 0.13, "Si85": 0.08, "H245": 0.07}}]}, "end": {"iao_charges": {"H245": 0.05, "H246": -0.06, "Si115": -0.32, "Si93": 0.03, "Si100": -0.07}, "localised orbitals over the valence edge of Si": [{"eV": 0.69, "spin": "both", "filling": 1.0, "largest_shares": {"Si115": 0.35, "Si118": 0.06}}]}}, "ends_in_HSE06": {"start": [{"atom": "H245", "bonds_angstrom": {"Si115": 1.479}}, {"atom": "H246", "bonds_angstrom": {"Si93": 1.578}}, {"atom": "Si115", "bonds_angstrom": {"H245": 1.479, "Si100": 2.342, "Si118": 2.43, "Si106": 2.446}, "bond_angles_degrees": [99.6, 103.7, 109.7, 111.3, 111.6, 119.0]}, {"atom": "Si93", "bonds_angstrom": {"H246": 1.578, "Si90": 2.385, "Si103": 2.402, "Si100": 2.413}, "bond_angles_degrees": [82.0, 83.6, 84.9, 111.9, 115.5, 128.7]}, {"atom": "Si100", "bonds_angstrom": {"Si92": 2.307, "Si115": 2.342, "Si109": 2.349, "Si93": 2.413}, "bond_angles_degrees": [100.8, 101.5, 106.5, 107.5, 116.1, 122.2]}], "end": [{"atom": "H245", "bonds_angstrom": {"H246": 0.768}}, {"atom": "H246", "bonds_angstrom": {"H245": 0.768}}, {"atom": "Si115", "bonds_angstrom": {"Si100": 2.365, "Si106": 2.455, "Si118": 2.469}, "bond_angles_degrees": [97.2, 104.4, 111.1]}, {"atom": "Si93", "bonds_angstrom": {"Si85": 2.389, "Si90": 2.412, "Si103": 2.455, "Si100": 2.463}, "bond_angles_degrees": [104.2, 105.1, 107.7, 108.2, 110.2, 120.2]}, {"atom": "Si100", "bonds_angstrom": {"Si92": 2.32, "Si115": 2.365, "Si109": 2.367, "Si93": 2.463}, "bond_angles_degrees": [100.8, 103.1, 109.7, 111.6, 115.5, 115.8]}]}, "near_atoms_in_HSE06_angstrom": {"start": {"H246": [-0.09, -0.07, -0.3], "H245": [0.08, 1.14, 2.14], "Si93": [1.21, -0.17, -1.18], "Si115": [-0.23, 2.22, 1.19], "O236": [-0.66, -1.26, 1.93], "Si100": [1.61, 2.02, -0.25], "Si103": [1.49, -2.32, -0.15], "Si106": [-2.14, 1.67, -0.23], "Si99": [-2.26, -0.27, -1.62], "Si90": [-0.35, -0.24, -2.99], "Si117": [-0.58, -2.67, 1.05], "Si108": [-2.29, -2.38, -0.52], "Si190": [-1.12, -0.77, 3.38], "O237": [3.1, 1.29, 2.38], "N136": [-1.72, 0.79, 3.85], "Si109": [3.4, 2.44, 1.21], "Si85": [3.32, -0.24, -2.79], "Si92": [1.54, 3.79, -1.73], "O239": [0.15, -1.05, 4.36], "Si189": [3.32, -0.01, 3.3], "Si184": [-3.33, 1.04, 3.38], "Si118": [-0.2, 4.36, 2.35], "N137": [-3.66, 2.46, 2.51], "N157": [3.29, 4.1, 1.93], "O224": [0.07, 1.28, 5.68], "N173": [-1.71, 4.94, 3.0], "Si101": [1.56, -5.77, -0.45], "N138": [1.06, 4.83, 3.53]}, "top, those over 0.1 Å from the start": {"H246": [0.0, 0.0, 0.0], "H245": [-0.08, 0.45, 0.95], "Si93": [1.36, -0.15, -1.25], "Si115": [-0.26, 2.09, 1.21], "O236": [-0.64, -1.36, 1.98]}, "end, those over 0.1 Å from the start": {"H246": [-0.34, -0.3, -0.2], "H245": [-0.25, 0.02, 0.49], "Si93": [1.57, -0.17, -1.42], "Si115": [-0.27, 2.0, 1.39], "O236": [-0.62, -1.36, 2.01], "Si100": [1.49, 1.97, -0.2], "Si85": [3.48, -0.22, -2.86]}}, "other_routes_in_r²SCAN": ["Its top lies 0.10 eV under the given one's, and in it Si115–H245 doesn't change as named and H245–H246 doesn't change as named."], "run_times": ["r²SCAN relaxation in our DFT code (244 atoms): 43 s on 16 vCPUs (AMD EPYC).", "r²SCAN single point with a search for lower states in our DFT code, 2 runs (243 to 244 atoms): 87 to 503 s each on 16 vCPUs (AMD EPYC, Intel Xeon).", "sketches of the reaction's routes from a model of springs: 5 s on 2 vCPUs (AMD EPYC).", "searches for saddles and their ends with a learned potential, and not DFT (245 atoms): 153 s on one shared H100.", "r²SCAN single point in our DFT code, 4 runs (245 atoms): 55 to 75 s each on 16 vCPUs (AMD EPYC 9755, Intel Xeon 6975P-C).", "r²SCAN relaxation of a reaction's end in our DFT code, 9 runs (243 to 245 atoms): 55 to 306 s each on 16 vCPUs (AMD EPYC, AMD EPYC 9R45, Intel Xeon, Intel Xeon 6975P-C).", "r²SCAN elastic band in our DFT code, 2 runs (245 atoms): 39 to 50 s each on one H100.", "r²SCAN single point with a search for lower states in our DFT code, 3 runs (245 atoms): 12 to 16 s each on one H100.", "HSE06 relaxation in our DFT code (244 atoms): 251 s on 16 vCPUs (AMD EPYC).", "HSE06 single point with a search for lower states in our DFT code (244 atoms): 364 s on 32 vCPUs (AMD EPYC).", "HSE06 relaxation of a reaction's end in our DFT code, 3 runs (243 to 245 atoms): 14 to 23 s each on one H100.", "HSE06 elastic band in our DFT code (245 atoms): 91 s on one H100.", "HSE06 single point with a search for lower states in our DFT code, 4 runs (243 to 245 atoms): 28 to 30 s each on one H100.", "HISS single point with a search for lower states in our DFT code, 4 runs (243 to 245 atoms): 43 to 59 s each on one H100.", "HISS single point with a search for lower states in our DFT code (244 atoms): 365 s on 32 vCPUs (AMD EPYC).", "r²SCAN displacements of hydrogen in our DFT code, 3 runs (245 atoms): 241 to 530 s each on 16 vCPUs (AMD EPYC 9R45, Intel Xeon)."]}